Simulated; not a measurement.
{"formula": "Sr3ScHf2As6", "space_group": "C2/m", "property": "plasma frequency and Fermi velocity", "method": {"name": "r²SCAN+rVV10", "program": "The DFT code and BoltzTraP2 26.3.1", "known_error": "In our tests on 28 metals, its plasma frequencies missed the measured ones by 13% in the median and were mostly too high, most of all in the magnets Fe and FeSn, at 1.7 and 2.6 times the measured."}, "notes": ["BoltzTraP2 interpolated the bands from 227 irreducible k-points. The sums over the Fermi surface are at 300 K, without spin–orbit coupling. The plasma frequency is Drude's, unscreened. All electrons are taken to have one mean free path λ, which isn't calculated. Correlations that make electrons heavier are left out."], "structure": {"cell": {"a": 6.972, "b": 12.072, "c": 7.387, "beta": 108.33}, "sites": [["Sr", "2a", 0, 0, 0], ["Sr", "4g", 0, 0.3346, 0], ["Sc", "2d", 0, 0.5, 0.5], ["Hf", "4h", 0, 0.167, 0.5], ["As", "4i", 0.2324, 0, 0.7096], ["As", "8j", 0.2389, 0.3313, 0.7102]], "relaxed_in": "r²SCAN+rVV10", "starting_structure": "a calculated one from the Alexandria database"}, "values": {"plasma_frequency_eV": 2.62, "rms_fermi_velocity_1e5_m_per_s": 5.32, "resistivity_times_mean_free_path_1e-16_ohm_m2": 40.3, "lowest_plasma_frequency_eV": 2.0, "highest_plasma_frequency_eV": 2.89, "resistivity_times_mean_free_path_along_best_axis_1e-16_ohm_m2": 33.1, "resistivity_times_mean_free_path_along_worst_axis_1e-16_ohm_m2": 70.4}, "ground_state": {"method": "r²SCAN+rVV10", "program": "dft", "energy_above_hull_meV_per_atom": 27, "magnetic_order": "none"}, "notes_on_the_results": {"notes": ["The plasma frequency is 2.89 eV along a, 2.88 along b and 2.00 normal to the ab plane, with a root mean square of 2.62. On their own k-mesh, these sums have 0.23 states per eV and atom at the Fermi level.", "The resistivity times λ is 33.1 × 10⁻¹⁶ Ω m² along a, 33.2 along b and 70.4 normal to the ab plane, with a harmonic mean of 40.3."]}, "run_times": {"this_property": ["r²SCAN+rVV10 single point with band energies, 3 runs (12 atoms, 180 k-points): from 18 s (bands at 84 k-points) to 31 s (bands at 320 k-points) on 16 vCPUs (AMD EPYC), summing to 72 s.", "BoltzTraP2, band interpolation and Boltzmann transport, 2 runs (12 atoms, 3 bands): 3 s (84 irreducible k-points) and 4 s (227 irreducible k-points) on 4 vCPUs (Intel Xeon).", "Together these used 20 vCPU-minutes."]}}